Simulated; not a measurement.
{"formula": "Cs", "space_group": "Im-3m", "property": "the elastic constants, and the bulk, shear and Young's moduli", "method": {"name": "small strains, starting from the crystal as relaxed in revPBE", "program": "our DFT code", "run_in": "revPBE", "as_run": ["Our DFT code strained the relaxed crystal, in revPBE."], "by_quantity": ["elastic constant C₁₁, elastic constant C₁₂, elastic constant C₁₃, elastic constant C₃₃, elastic constant C₄₄, elastic constant C₆₆: revPBE; from a calculation that gave no moduli"], "in_general": "The cell is strained slightly along each independent direction, its atoms are relaxed, and the elastic constants are read from the stresses, in the ground state's own method and magnetic order. The moduli are Hill's means for a dense polycrystal at 0 K. They say how a perfect crystal gives at first, and nothing of when it yields or breaks. Our DFT code, VASP or ABINIT gives the forces and stresses, and our own scripts fit the constants to them. Outside our DFT code they also relax the atoms, and they correct VASP's stress for its cutoff."}, "notes": ["Our DFT code strained the relaxed crystal, in revPBE."], "caution": "Some of these results are doubtful; see the notes after them.", "structure": {"cell": {"a": 6.373}, "sites": [["Cs", "2a", 0, 0, 0]], "relaxed_in": "revPBE", "starting_structure": "a measured one from the Crystallography Open Database"}, "values": {"bulk_modulus_in_GPa": null, "shear_modulus_in_GPa": null, "Young's_modulus_in_GPa": null}, "notes_on_the_results": {"notes": ["Elastic constants in GPa (atoms relaxed under strains of about 2%): C₁₁ = 1.8, C₁₂ = 1.6, C₄₄ = 1.2.", "Hill's mean would give a bulk modulus of 1.7 GPa and a shear modulus of 0.5 GPa. Those may be far off, and don't count as results, since a strain in the proportions ε₁ = ε₂ = −0.5, ε₃ = 1 costs too little to tell whether the crystal is mechanically stable."]}, "run_times": {"this_calculation": ["Our DFT code, revPBE relaxation in a fixed cell for the elastic constants, 2 runs (1 atom, 15×15×15 k-mesh, 1 step): 18 to 19 s each on 4 vCPUs (Intel Xeon)."]}}